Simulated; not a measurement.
{"formula": "YCo6As4", "space_group": "P-6m2", "property": "magnetic ground state among collinear orders", "method": {"name": "r²SCAN", "program": "dft", "known_error": "On metals of V to Ni other than oxides and halides in our tests, it told rightly whether a magnet has a net moment or is an antiferromagnet in 82 of 96, made strong magnets' net moments 14% too large on average, and gave moments to 13 of 22 that have no magnetic order. Its competing phases and elements may have used any of our builds. Put on one zero, their energies agreed within 0.13 meV per atom in nine of ten, but about one magnetic run in fifty ended in another state."}, "notes": ["The moments are spins alone, and a site's is that within a sphere whose radius is about 0.4 of its atom's shortest bond.", "A label such as Co1 counts that element's sites, in the structure's order.", "r²SCAN puts the magnetic metals Cr, Fe and Co too low in energy beside many of their compounds, so one that has been made can seem unstable, most of all where that element is among its competing phases.", "Plain r²SCAN's moments in the antiferromagnetic metals that we tested were about right where the measured ones are large, but 1 to 2 μB too high where those are about 2 μB or less. Plain r²SCAN also gives moments, small or large, to many metals that have no magnetic order."], "caution": "Some of these results are doubtful; see the notes after them.", "structure": {"cell": {"a": 6.783, "c": 3.681}, "sites": [["Y", "1a", 0, 0, 0], ["Co", "3j", 0.535, 0.465, 0], ["Co", "3k", 0.2042, 0.7958, 0.5], ["As", "1c", "1/3", "2/3", 0], ["As", "3k", 0.8123, 0.1877, 0.5]], "relaxed_in": "r²SCAN", "starting_structure": "a calculated one from the Open Quantum Materials Database"}, "values": {"magnetic_order": "antiferromagnetic", "kind_of_order_is_decided_in_this_method": true, "net_moment_μB_per_formula_unit": 0.0, "site_moments_μB": {"Co1": [1.14, -1.14, 0.89, -0.89], "Co2": [0.95, -0.95, 0.75, -0.75]}, "list_of_orders": [{"order": "the ground state's order (spins opposed in none of the Co2–Co2 pairs at 2.61 Å, 2/3 of the Co1–Co1 pairs at 2.63 Å and none of the Co2–Co2 pairs at 3.68 Å)", "energy_meV_per_magnetic_atom": -9.4}, {"order": "parallel spins", "energy_meV_per_magnetic_atom": 0}, {"order": "spins opposed in none of the Co2–Co2 pairs at 2.61 Å and all at 3.68 Å (1.0 μB on only half of the Co)", "energy_meV_per_magnetic_atom": 5.2}, {"order": "spins opposed in all of the Co2–Co2 pairs at 2.61 Å, all of the Co1–Co1 pairs at 2.63 Å and none of the Co2–Co2 pairs at 3.68 Å (1.1 μB on only 2/3 of the Co)", "energy_meV_per_magnetic_atom": 19.7}]}, "ground_state": {"method": "r²SCAN", "program": "dft", "energy_above_hull_meV_per_atom": 82}, "notes_on_the_results": {"notes": ["By their coarse meshes of k-points, the list's energies can be several meV off.", "Spins are parallel out to 2.63 Å, and opposed in 2/3 of the Co1–Co1 pairs at 2.68 Å and in none of the Co1–Co2 pairs at 2.78 Å. The spins form (100) layers 1.6 to 2.2 Å apart, three up and three down.", "This is the lowest state found from 15 collinear starts. The list's distances and energies, per Co, are from rougher runs with fewer k-points, on the structure relaxed from parallel spins. With the two compared states relaxed and with the full k-points, this state lies 12.1 meV per Co below parallel spins. The list leaves out further states, from +14.2 up.", "By our own fit to the orders' energies, the couplings compete. So a non-collinear order, which this search leaves out, may be lower.", "In its magnetic order, a distortion shifts atoms by up to 0.01 Å, which is averaged out in the structure that is given."]}}